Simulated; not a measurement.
{"formula": "ScMg5In2", "space_group": "Amm2", "property": "surface energy and work function", "of": {"face": "(1 0 0)", "terminations": ["Mg3In, with ScMg2In at 2.51 Å beneath it as cut", "ScMg2In, with Mg3In at 2.51 Å beneath it as cut"]}, "method": {"name": "r²SCAN on a slab", "program": "dft", "known_error": "In our r²SCAN tests, work functions were 0.2 eV too low on average and up to 0.7 (37 faces of 16 crystals), and five elements' mean surface energies within 21% of measurement; compounds' are untested."}, "notes": ["The surface stress is rough: in our test on one face of a metal, it went from 0.8 to 1.9 N/m with the mesh and the thickness.", "The cut breaks 14.2 Mg–In (3.09 to 3.14 Å), 11.3 Mg–Mg (3.06 to 3.14 Å), 5.7 Sc–Mg (3.16 Å) and 2.8 Sc–In (3.04 Å) bonds per nm², for the two new faces together.", "The slab's two sides differ, so its energy and stress are their means, and any pair of numbers is in the order of the terminations.", "The slab is bare and stoichiometric. A learned potential (PET-OMat) chose its cut and starting positions, from which r²SCAN relaxed it, with its middle held. A reconstruction may have been missed, and no other thickness was tried."], "structure": {"cell": {"a": 5.013, "b": 6.213, "c": 11.36}, "sites": [["Sc", "2a", 0, 0, 0], ["Mg", "2b", 0.5, 0, 0.3535], ["Mg", "4d", 0, 0.2464, 0.2555], ["Mg", "4e", 0.5, 0.2465, 0.1015], ["In", "2a", 0, 0, 0.512], ["In", "2b", 0.5, 0, 0.8481]], "relaxed_in": "r²SCAN", "starting_structure": "a calculated one from the Open Quantum Materials Database", "slab": {"atoms": 24, "thickness_A": 15.0, "surface_cell": {"a": 6.21, "b": 6.47, "gamma": 61.3}}}, "values": {"mean_surface_energy_J_per_m2": 0.71, "work_function_eV": [3.69, 3.73], "mean_tensile_surface_stress_averaged_over_directions_N_per_m": 1.3, "outer_atoms_move_out_from_slab_middle_A": [{"Mg": 0.05, "In": 0.02}, {"Sc": -0.02, "Mg": 0.07, "In": 0.04}]}, "ground_state": {"method": "r²SCAN", "program": "dft", "energy_above_hull_meV_per_atom": 38, "magnetic_order": "none"}, "run_times": {"this_property": ["The learned potential PET-OMat, first guess at the structure, which DFT may not use (8 atoms): 10 s on 4 vCPUs (AMD EPYC).", "The learned potential PET-OMat, screening and relaxations of candidate slabs, 3 runs (at most 112 atoms): from 35 s (1 face) to 2.6 min (12 faces) on 16 vCPUs, summing to 4.4 min.", "r²SCAN relaxation in a fixed cell, 4 runs (24 atoms, cell with vacuum, 4 steps): from 19 s to 54 s (both of those: 48 k-points) on 16 vCPUs, summing to 2.1 min.", "r²SCAN single point, 7 runs: from 16 s to 48 s (both of those: 24 atoms, 99 k-points, cell with vacuum) on 16 vCPUs, summing to 3.8 min.", "Together these used 2.7 vCPU-hours.", "These runs were for 4 cuts of its faces together."]}}